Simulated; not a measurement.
{"formula": "C16H10F8I2O3S", "space_group": "P-1", "property": "Bader charges", "method": {"name": "r²SCAN+rVV10, with Bader's analysis of the density", "program": "our DFT code", "known_error": "In our tests on over 100 crystals, our DFT code's and VASP's mean charges of an element differed by 0.01 e in the median, and by about 0.3 e at most, in perchlorates, where our DFT code's match a calculation with all the electrons."}, "notes": ["Sites are numbered by element in the order of the structure's list, and are given only where an element's atoms differ by 0.05 e or more.", "A Bader charge is not an oxidation state: in a salt it's usually smaller, and in an alloy it also counts how the atoms share the space.", "Our own script averages the atoms' charges, and gives any maximum of the density on a bond between two like atoms of a non-metal or metalloid to those atoms.", "The values leave out spin–orbit coupling.", "The remaining notes are on the crystal's structure and ground state.", "In a crystal of molecules, the gap in r²SCAN+rVV10 was typically 35 to 45% narrower than by G₀W₀ in our tests."], "values": {"mean_charges_e": {"C": 0.35, "H": 0.18, "O": -1.24, "S": 1.18, "I": 0.27, "F": -0.68}, "charges_of_unlike_sites_e": {"C1": 0.6, "C2": 0.72, "C3": 0.6, "C4": -0.15, "C5": 0.61, "C6": -0.17, "C7": 0.6, "C8": 0.02, "C9": -0.15, "C10": -0.17, "C11": 0.03, "C12": 0.59, "C13": 0.6, "C14": 0.72, "C15": 0.61, "C16": 0.58, "H1": 0.07, "H2": 0.65, "H3": 0.08, "H4": 0.03, "H5": 0.04, "H6": 0.66, "H7": 0.07, "H8": 0.03, "H9": 0.11, "H10": 0.04, "O1": -1.2, "O2": -1.31, "O3": -1.22}, "mean_basin_volumes_Å3": {"C": 8.6, "H": 5.5, "O": 15.5, "S": 15.8, "I": 42.2, "F": 15.2}}, "structure": {"cell": {"a": 9.003, "b": 9.183, "c": 12.235, "alpha": 76.8, "beta": 74.63, "gamma": 80.9}, "sites": [["C", "2i", -0.0019, 0.2229, 0.2332], ["C", "2i", 0.0392, 0.1343, 0.149], ["C", "2i", 0.0635, 0.1892, 0.3275], ["C", "2i", 0.1083, 0.3487, 0.6669], ["C", "2i", 0.1442, 0.0072, 0.1667], ["C", "2i", 0.1688, 0.0633, 0.3444], ["C", "2i", 0.2068, 0.9723, 0.2625], ["C", "2i", 0.2469, 0.4125, 0.5762], ["C", "2i", 0.3588, 0.3369, 0.7427], ["C", "2i", 0.3621, 0.3806, 0.1288], ["C", "2i", 0.3913, 0.3319, 0.6153], ["C", "2i", 0.4092, 0.395, 0.2248], ["C", "2i", 0.4178, 0.2508, 0.0853], ["C", "2i", 0.4255, 0.8412, 0.775], ["C", "2i", 0.4809, 0.8587, 0.8669], ["C", "2i", 0.4859, 0.7124, 0.7289], ["H", "2i", 0.0011, 0.4238, 0.6738], ["H", "2i", 0.0416, 0.1292, -0.0092], ["H", "2i", 0.0872, 0.2399, 0.6548], ["H", "2i", 0.2411, 0.5335, 0.5717], ["H", "2i", 0.2452, 0.3953, 0.4911], ["H", "2i", 0.266, 0.0137, 0.7808], ["H", "2i", 0.3647, 0.4492, 0.7561], ["H", "2i", 0.4105, 0.2153, 0.6035], ["H", "2i", 0.4292, 0.2557, 0.7928], ["H", "2i", 0.4959, 0.385, 0.5673], ["O", "2i", 0.0242, 0.8285, 0.9421], ["O", "2i", 0.1515, 0.1336, 0.8503], ["O", "2i", 0.3238, 0.942, 0.7286], ["S", "2i", 0.1582, 0.304, 0.8075], ["I", "2i", 0.2197, 0.5468, 0.0487], ["I", "2i", 0.2601, 0.0081, 0.4895], ["F", "2i", 0.0215, 0.2813, 0.4036], ["F", "2i", 0.107, 0.657, 0.7775], ["F", "2i", 0.185, 0.9183, 0.0888], ["F", "2i", 0.3057, 0.848, 0.2745], ["F", "2i", 0.355, 0.5151, 0.274], ["F", "2i", 0.3739, 0.2285, 0.9948], ["F", "2i", 0.4415, 0.6927, 0.6374], ["F", "2i", 0.4359, 0.9851, 0.9084]], "relaxed_in": "r²SCAN+rVV10", "starting_structure": "a measured one from the Crystallography Open Database"}, "ground_state": {"method": "r²SCAN+rVV10", "program": "our DFT code", "energy_above_hull_meV_per_atom": 338, "magnetic_order": "none"}, "notes_on_the_results": {"notes": ["The basins leave out 3% of the cell, where the density is under 0.001 electrons per bohr³."]}, "run_times": {"this_property": ["Our DFT code, r²SCAN+rVV10 single point with Bader charges (80 atoms, 48 k-points): 1.7 min on 16 vCPUs (Intel Xeon)."]}}